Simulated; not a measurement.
{"formula": "AuMo6Te6", "space_group": "C2", "property": "Mössbauer parameters", "of": {"nucleus": "197Au"}, "method": {"name": "r²SCAN+rVV10", "program": "dft", "known_error": "Those of linear gold(I) were 11 to 38% too small, and those of square-planar gold(III) up to 1.9 mm/s off, most of all where the measured one is near zero."}, "notes": ["Spin–orbit coupling is left out, which can move the gradients at and beside Au and Te. In our tests it moved some heavy elements' by next to nothing, and Bi's in Bi₂Se₃ by over half.", "Where the asymmetry is near 1, the signs and Vzz's axis say little."], "structure": {"cell": {"a": 17.66, "b": 4.596, "c": 9.536, "beta": 122.38}, "sites": [["Au", "2a", 0, 0, 0], ["Mo", "4c", 0.1474, 0.2251, 0.9108], ["Mo", "4c", 0.194, 0.7261, 0.812], ["Mo", "4c", 0.2033, 0.7273, 0.0966], ["Te", "4c", 0.0302, 0.7018, 0.786], ["Te", "4c", 0.1308, 0.2253, 0.6019], ["Te", "4c", 0.1612, 0.2499, 0.2283]], "relaxed_in": "r²SCAN+rVV10", "starting_structure": "a guess, made by putting other elements into another crystal's structure, and relaxing or resizing it with learned potentials"}, "values": {"sites": {"Au": {"isomer_shift_mm_per_s": null, "quadrupole_splitting_mm_per_s": 1.1, "Vzz_1e21_V_per_m2": 9.08, "asymmetry": 0.94, "Vzz_axis": "along b"}}}, "ground_state": {"method": "r²SCAN+rVV10", "program": "dft", "energy_above_hull_meV_per_atom": 20, "magnetic_order": "none"}, "notes_on_the_results": {"notes": ["The parameters are for atoms at rest. Velocities are for the γ ray of 77.3 keV. The splitting has the sign of eQVzz, for the ground level's tabulated quadrupole moment Q of +547 mb (Stone, IAEA, INDC(NDS)-0833, 2021).", "At Au the isomer shift comes out as −0.23 mm/s.", "By Löwdin's projections in the DFT code, Au's d orbitals hold 9.73 electrons, and dxy + dx²−y² − (dxz + dyz)/2 − dz² is −0.04, with z along the axis of Vzz. These counts move charge from anions to cations, so they compare only between sites with like neighbours, and to about 0.03 electron. A positive imbalance makes Vzz more positive, but uneven p orbitals, which aren't counted, often outweigh it.", "The isomer shift is against a source in Pt, from the density at the nucleus by a straight line that is fitted to the measured shifts of 12 sites. It misses those by nearly a fifth of their range, so the shift isn't given as a value."]}, "run_times": {"this_property": ["r²SCAN+rVV10 single point with electric field gradients (13 atoms, 675 k-points): 3.8 min on 16 vCPUs (Intel Xeon).", "r²SCAN+rVV10 single point with electric field gradients on a coarser k-mesh as a check (13 atoms, 288 k-points): 1.8 min on 4 vCPUs (Intel Xeon).", "r²SCAN+rVV10 single point (13 atoms, 288 k-points): 55 s on 16 vCPUs (AMD EPYC).", "Together these used 82 vCPU-minutes."]}}